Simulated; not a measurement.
{"formula": "RaLaCuO2(BO3)", "space_group": "P4bm", "property": "altermagnetism and spin splitting", "method": {"name": "r²SCAN+U (U = 3 eV on Cu)", "program": "dft", "known_error": "Its classing of a given order agreed with a second analysis for all 137 antiferromagnets in our tests, and r²SCAN overstated the largest splitting by 40% in the one metal that we set against photoemission (Yang et al., arXiv:2405.12575)."}, "notes": ["These values belong to the calculated collinear order, which may well not be the real one, and another order would have others.", "In the calculated order, spins are opposed in all of the Cu–Cu pairs at 3.97 Å and in none at 5.62 Å. The real crystal's pattern can be another.", "The remaining notes are on the crystal's structure and ground state.", "Nearly all the compounds of Ra from which the hull is built are copies of like elements' compounds, so a missing competing phase is likelier than usual.", "In our tests on ten oxides and oxychlorides of divalent Cu, the gap in r²SCAN with a U missed measured ones by 0.4 eV on average, and was from 1.0 too narrow to 0.4 too wide.", "r²SCAN+U can choose the wrong magnetic order, or give one to a crystal that really has none."], "structure": {"cell": {"a": 5.62, "c": 7.635}, "sites": [["Ra", "2a", 0, 0, 0], ["La", "2a", 0, 0, 0.4983], ["Cu", "2b", 0.5, 0, 0.2737], ["B", "2b", 0.5, 0, 0.7644], ["O", "2b", 0.5, 0, 0.946], ["O", "4c", 0.1524, 0.6524, 0.6774], ["O", "4c", 0.2526, 0.7526, 0.2926]], "relaxed_in": "r²SCAN+U (U = 3 eV on Cu)", "starting_structure": "a guess, made by putting other elements into another crystal's structure, with its cell estimated from like compounds, by learned potentials and a fit to DFT's volumes"}, "values": {"is_altermagnet": true, "largest_spin_moment_within_a_sphere_μB": 0.59, "wave_type": "d", "mean_splitting_in_the_top_1_eV_of_filled_states_eV": 0.014, "mean_splitting_in_the_bottom_1_eV_of_empty_states_eV": 0.011, "largest_splitting_in_those_filled_states_eV": 0.139, "is_clearly_below_other_sorts_of_order": false, "best_other_order_less_best_altermagnet_meV_per_magnetic_atom": 0.0}, "ground_state": {"method": "r²SCAN+U", "program": "dft", "energy_above_hull_meV_per_atom": 0, "magnetic_order": "antiferromagnetic"}, "notes_on_the_results": {"notes": ["It is an altermagnet, of d-wave type. No translation or inversion takes one spin's atoms to the other's, but a fourfold rotation does. So the two spins' bands are split, with a sign that changes across two surfaces through Γ. Of the orders that were searched, the best that isn't an altermagnet lies within 0.5 meV per Cu of it, which is too close to rank. That compares the best order of each sort on the structure and k-points of the search's rougher runs, and so leaves out what each gains by relaxing. The two oppose about the same shares of the near pairs of spins, so a list of orders by those shares may show them as one. An order that alternates from cell to cell is no altermagnet. For each of the 5 distinct ways to double the cell, the one that is most like this order was also run, with no atom moved from this order's own relaxed structure. The lowest of those, which alternates across the (001) planes, lies within 0.5 meV per Cu of it, which is too close to rank. The energy that is given for the best other order counts the lowest of the doubled cells too.", "The splittings leave out spin–orbit coupling, and are between each band and the same band of the other spin at its k-point. A mean splitting is over a mesh of 1,009 k-points that is skewed to keep off the planes where symmetry allows no splitting. The largest splitting found in the top 1 eV of the filled states is 0.14 eV, between −0.89 and −0.75 eV from the valence top, at a point near k = (0.24, 0.23, 0.03). Bands are paired in order of energy, which understates a splitting where they cross. Here k is in the reciprocal axes of the conventional cell."]}, "run_times": {"this_property": ["r²SCAN+U single point with band energies (18 atoms, 150 k-points, bands at 504 k-points, spin-polarised): 4.9 min on 16 vCPUs (Intel Xeon).", "r²SCAN+U single point, 6 runs (spin-polarised): from 63 s to 4.6 min (both of those: 36 atoms, 64 k-points) on 16 vCPUs, summing to 16 min.", "Together these used 5.6 vCPU-hours."]}}